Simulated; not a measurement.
{"formula": "NaBaMnCl6", "space_group": "C2", "property": "effective masses", "method": {"name": "r²SCAN+U+rVV10 without spin–orbit coupling or phonons, as the bare bands' conductivity masses, averaged over each edge's carriers at 300 K", "program": "The DFT code and BoltzTraP2 26.3.1"}, "notes": ["A carrier's mass is the harmonic mean over directions.", "The distance to the next band is the least at one k-point, among the states within 0.1 eV of the edge.", "A density-of-states mass is that of one band with both spins which would hold as many carriers.", "The moments are held in their order, which a real crystal may have lost at 300 K. Another order, even of nearly the same energy, can halve or double a heavy mass.", "These masses can depend strongly on the U, and with the same U two codes differed by a quarter in one of our tests. Real carriers in such a crystal may hop as small polarons, which are left out.", "Coordinates of k are in the reciprocal axes of the conventional cell.", "The remaining notes are on the crystal's structure and ground state.", "In our tests on five chlorides and bromides, the gap in r²SCAN with a U was up to 1.5 eV too narrow.", "r²SCAN+U+rVV10 can choose the wrong magnetic order, or give one to a crystal that really has none."], "caution": "Some of these results are doubtful; see the notes after them.", "structure": {"cell": {"a": 7.008, "b": 11.002, "c": 6.499, "beta": 92.91}, "sites": [["Na", "2a", 0, 0, 0], ["Ba", "2b", 0, 0.3153, 0.5], ["Mn", "2a", 0, 0.6477, 0], ["Cl", "4c", 0.1393, 0.7985, 0.2057], ["Cl", "4c", 0.1639, 0.5025, 0.1978], ["Cl", "4c", 0.2213, 0.1369, 0.2525]], "relaxed_in": "r²SCAN+U+rVV10 (U = 1.7 eV on Mn)", "starting_structure": "a calculated one from the Alexandria database"}, "values": {"electron_mass_mₑ": 7.1, "electron_masses_by_direction_mₑ": {"at 4° from [101]": 3.6, "along b": 8.0, "along [10−1]": 46}, "electron_density_of_states_mass_mₑ": 6.2, "effective_density_of_conduction_states_at_300_K_per_cm3": 3.9e+20, "conduction_bottom_at": "near k = (0, 0.67, 0.5)", "distance_to_the_next_conduction_band_of_its_spin_eV": 4.86, "distance_to_the_conduction_bottom_of_the_other_spin_eV": 2.65, "hole_mass_mₑ": 8.8, "hole_masses_by_direction_mₑ": {"at 10° from [10−1]": 4.5, "along b": 13, "at 6° from [101]": 24}, "hole_density_of_states_mass_mₑ": 8.9, "effective_density_of_valence_states_at_300_K_per_cm3": 6.7e+20, "valence_top_at": "near k = (0.27, 0, 0.08)", "distance_to_the_next_valence_band_of_its_spin_eV": 0.41, "distance_to_the_valence_top_of_the_other_spin_eV": 0.51}, "ground_state": {"method": "r²SCAN+U+rVV10", "program": "dft", "energy_above_hull_meV_per_atom": 69, "magnetic_order": "ferromagnetic", "kind_of_order_is_decided_in_this_method": false}, "notes_on_the_results": {"notes": ["The gap of these bands, 0.83 eV, is well under HSE06's, 1.92, but HSE06 can overstate the gaps of such compounds, so either may be the nearer.", "The remaining notes are on the crystal's structure and ground state.", "The magnetic order is undecided, since the lowest states are too close to rank with confidence.", "The gap depends on the order: in r²SCAN+U+rVV10 and on the same k-points, another state, with opposed spins and no net moment, has a gap that is 0.08 eV wider."], "on_the_method": {"known_error": "We have no test on magnets or on bands as narrow as its electrons' and holes', whose masses depend strongly on the functional and the U, and whose real carriers often hop as small polarons."}}, "run_times": {"this_property": ["r²SCAN+U+rVV10 single point with band energies, 5 runs (9 atoms, 192 k-points, spin-polarised): from 26 s (bands at 2 k-points) to 1.8 min (bands at 320 k-points) on 16 vCPUs (Intel Xeon), summing to 4.7 min.", "BoltzTraP2, band interpolation and Boltzmann transport (9 atoms, 2 bands, 330 irreducible k-points): 4 s on 4 vCPUs (Intel Xeon).", "Together these used 75 vCPU-minutes."]}}